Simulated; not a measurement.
{"formula": "Ti5V8", "space_group": "R-3m", "property": "relaxed structure and formation energy", "method": {"name": "r²SCAN", "program": "dft", "known_error": "On magnetic metals in our tests, it missed measured formation enthalpies by 0.08 eV per atom and volumes by 2% on average. Its competing phases and elements may have used any of our builds. Put on one zero, their energies agreed within 0.13 meV per atom in nine of ten, but about one magnetic run in fifty ended in another state."}, "notes": ["A learned potential took the relaxation's first steps, and DFT finished it. No distortion of lower symmetry was looked for, except any that an order of spins or orbitals brings, so the crystal may be unstable against one.", "The hull is built from a list of measured and predicted phases of these elements, in the same method. Most of those were relaxed by a learned potential and then loosely by DFT, which in a few left the potential's cell as it was.", "In our tests the cohesive energies of 22 transition metals missed by 0.4 eV per atom on average, and a compound carries its elements' errors in proportion.", "The states at the Fermi level are averaged over about 0.1 eV.", "A label such as Ti1 counts that element's sites, in the structure's order.", "The formation energy is relative to ω-Ti (lower in r²SCAN than its usual form) and bcc V.", "Our list of phases has no other structure of this formula, so none was compared.", "r²SCAN can give a metal moments that are too large, or that the real one lacks, and can choose the wrong order."], "caution": "Some of these results are doubtful; see the notes after them.", "structure": {"cell": {"a": 4.879, "c": 28.663}, "sites": [["Ti", "3a", 0, 0, 0], ["Ti", "6c", 0, 0, 0.1667], ["Ti", "6c", 0, 0, 0.3516], ["V", "6c", 0, 0, 0.4571], ["V", "18h", 0.1651, 0.8349, 0.7451]], "relaxed_in": "r²SCAN", "before_relaxation": {"source": "a calculated one from the Open Quantum Materials Database", "space_group": "R-3m", "cell": {"a": 4.829, "c": 28.386}, "sites": [["Ti", "3a", 0, 0, 0], ["Ti", "6c", 0, 0, 0.1662], ["Ti", "6c", 0, 0, 0.3524], ["V", "6c", 0, 0, 0.4601], ["V", "18h", 0.1647, 0.8353, 0.7453]]}}, "values": {"formation_energy_eV_per_atom": 0.119, "energy_above_hull_meV_per_atom": 134, "cohesive_energy_eV_per_atom": 4.56, "band_gap_eV": 0.0, "states_at_fermi_level_per_eV_per_atom": 1.32, "unenhanced_sommerfeld_coefficient_mJ_per_K2_per_mol_of_atoms": 3.11, "density_g_per_cm3": 5.45, "volume_Å3_per_atom": 15.15, "magnetic_order": "ferrimagnetic", "kind_of_order_is_decided_in_this_method": true, "net_moment_μB_per_formula_unit": 3.73, "dimensions_of_bonding": 3, "is_polar": false, "nearest_neighbours_Å": {"V–V": 2.42, "Ti–V": 2.66, "Ti–Ti": 2.82}, "neighbours": {"Ti1": "6 V at 2.66 Å and 6 Ti at 2.87 Å [icosahedron]", "Ti2": "3 Ti at 2.82 Å and 12 V (3 at 2.89, 3 at 2.90 and 6 at 3.07 Å)", "Ti3": "6 Ti (3 at 2.87 and 3 at 3.01 Å) and 10 V (6 at 2.99, 1 at 3.02 and 3 at 3.10 Å)", "V1": "7 V (1 at 2.46 and 6 at 2.76 Å) and 7 Ti (1 at 3.02 and 6 at 3.07 Å)", "V2": "6 V (2 at 2.42, 2 at 2.46 and 2 at 2.76 Å) and 6 Ti at 2.66 to 3.10 Å [icosahedron]"}, "lowest_mixture_of_other_formulas": [{"formula": "TiV2", "space_group": "I4/mmm", "share_of_atoms": 0.923, "formation_energy_eV_per_atom": -0.016, "structure_is_from": "Alexandria"}, {"formula": "Ti", "share_of_atoms": 0.077}], "energy_above_that_mixture_meV_per_atom": 134}, "notes_on_the_results": {"notes": ["In a separate calculation of its elastic constants at 0 K, a strain lowered the structure's energy, so it came out mechanically unstable. These values are for it undistorted."]}, "run_times": {"relaxation_and_ground_state": ["The learned potential PET-OMat, first guess at the structure, which DFT may not use (13 atoms): 9 s on 4 vCPUs (Intel Xeon).", "r²SCAN single point, 2 runs (13 atoms, spin-polarised): 3.7 min (50 k-points) and 8.4 min (256 k-points, light settings) on 4 vCPUs.", "r²SCAN single point (26 atoms, 128 k-points, spin-polarised, light settings): 7.0 min on 16 vCPUs (AMD EPYC).", "r²SCAN relaxation (13 atoms, 242 k-points, spin-polarised, 8 steps): 19 s on 16 vCPUs (AMD EPYC).", "r²SCAN single point, 14 runs (13 atoms): from 12 s (256 k-points, light settings) to 66 s (500 k-points, spin-polarised) on 4 vCPUs, summing to 9.5 min.", "r²SCAN single point, 65 runs (spin-polarised, light settings): from 15 s (26 atoms, 128 k-points) to 2.4 min (13 atoms, 256 k-points) on 16 vCPUs, summing to 48 min.", "r²SCAN single point with band energies (13 atoms, 500 k-points, bands at 150 k-points, spin-polarised): 24 s on 16 vCPUs (AMD EPYC).", "Together these used 16 vCPU-hours."]}}